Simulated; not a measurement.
{"title": "On fluorinated wurtzite ZnO(10-10), with 11.9 F per nm², HI hands one I to one Zn atom, and leaves with one of the surface's halogen atoms", "sort": "barrier of a ligand exchange", "process": "A model of a step in thermal atomic layer etching. Materials and reagents are varied systematically, so this pair needn't be a known or workable etch.", "equation": "F* + HI → I* + HF", "notation": "A star marks what is bound to the surface. Each gas is the one written molecule, though some would condense or form dimers, as those of Al and Ga do strongly.", "surface": "fluorinated wurtzite ZnO(10-10), with 11.9 F per nm². The reacting atom is one of the top Zn atoms, chosen for its bonds to F. It starts with 4 F and 1 O as neighbours, of which no F is terminal. Only paths that hand the ligand to that atom were searched.", "series": [{"series": "On fluorides and fluorinated surfaces, HI hands one I to a metal atom, and leaves with one of the surface's halogen atoms", "what_changes": "the surface", "here": "fluorinated wurtzite ZnO(10-10), with 11.9 F per nm²"}, {"series": "On fluorinated wurtzite ZnO(10-10), with 11.9 F per nm², a reagent hands one I to one Zn atom, and leaves with one of the surface's halogen atoms", "what_changes": "the reagent", "here": "HI"}, {"series": "On fluorinated wurtzite ZnO(10-10), with 11.9 F per nm², HL hands one L to one Zn atom, and leaves with one of the surface's halogen atoms", "what_changes": "the ligand L", "here": "I"}], "method": {"slab": "The slab was cut from the bulk crystal, with 4 bilayers, of which the lowest 2 are held. Some of the top layer's O were each exchanged for two F, at places that were sought with the learned potential PET-MAD and ranked in r²SCAN+rVV10. That layer is an oxyfluoride, with about a quarter of the F below the surface. Its back has the same ending, which is held too. For this record DFT relaxed all but the 72 held atoms of the slab's 144 (Zn₆₄O₄₈F₃₂), in a periodic cell of 12.23 by 12.23 Å at 116° (1.34 nm²) that is 27.5 Å high.", "dft": "Plane-wave PAW DFT, with a cutoff of 570 eV (around which the plane waves fade out), the Γ point alone, Gaussian smearing of 0.02 eV and a dipole correction. Each gas is one molecule in a box, at the same cutoff. Structures were converged on r²SCAN+rVV10's own forces, to 0.03 eV/Å unless a doubt says otherwise, by our optimiser, in which a learned potential only chooses the next point. Each energy is then a single point with a search for lower electronic states, magnetic ones included. The values in HSE06-D3(BJ), rev-vdW-DF2, RPBE and ωB97M-V are such single points on r²SCAN+rVV10's structures, and not those methods' own minima or saddles. RPBE has no dispersion term, so can put a state that dispersion binds, as it does a large adsorbed molecule, far too high.", "search": "Paths were searched with the potential PET-MAD (PET-MAD-S 1.6, learned from r²SCAN without spin), with D3(BJ) added. From 16 choices of reacting atoms it relaxed 197 poses with the bonds half made, tried to climb from 31 of them to saddles, and drove the bonds from 20 other starts, and found 29 paths, repeats included. The choices were of these sorts: H goes to a bridging F of the same Zn atom; H goes to a bridging F that isn't bonded to that Zn atom. 5 of the lowest paths were then tried in DFT. The record gives one that runs downhill from the gas if there is one, and otherwise the lowest, preferring those without side reactions. Each saddle has a negative curvature in DFT, and was followed down on both sides. A lower path, or another reaction altogether, may exist. Any barrier between the gas and the path's start wasn't searched for in DFT. Where a path's products lie above its saddle, it was ranked mostly by their energy in the potential. The potential also searched for deeper bound states, from about 30 starts in which the ligand had already passed.", "zero_point_terms": "They are harmonic, from the vibrations of 9 atoms at and around the reacting bonds, with all the others held.", "warnings": "The optimiser's points go through the program's interface for dynamics, which can warn of a trajectory's energy whenever the search jumps to an unrelated structure. A real change of electronic state at a given structure shows against its single point, and is then listed as a doubt."}, "known_errors": ["This sort missed our check against the temperatures at which chlorosilanes begin to exchange Cl for F on fluoride powders, which tests only an order. Over 14 cases, the path's highest point over the free reagent in r²SCAN+rVV10 put 16 of 22 like pairs (73%) in the measured order, where the mark was 75% and chance gives 50%. No other reagent or sort of surface was tested. Si(CH₃)₄, which doesn't react, lay above SiCl₄ on 5 of the 5 fluorides that have both values, where the mark was 5 of 6. No single step's measured barrier was found.", "A search with twice the effort and another seed led DFT to a highest saddle or a product over 0.1 eV lower in 8 of 28 repeated cases (by up to 1.19 eV), and to another sort of outcome in 3. On bare oxides alone, it found a lower one in 4 of 7. A finer k-mesh changed 14 cases' energies by 0.003 eV on average (0.4% of their mean size), and by at most 0.01.", "Molecules and crystals passed our check of the changes between like cases, against measured or tabulated enthalpies, which include the vibrations that these energies lack. r²SCAN+rVV10's mean errors, with their shares of the enthalpies' mean size, were 0.17 eV (5%) for 19 sublimations of halides, 0.10 eV (9%) for 13 gaseous dimers and adducts, 0.31 eV (33%) for 9 gas reactions that each exchange two to four F for Cl (half of it from InF₃ alone) and 0.33 eV (35%) for 4 reactions that form gaseous acetylacetonates. In the first two groups its values mostly lie above the enthalpies. On r²SCAN+rVV10's structures the four shares were 4, 8, 50 and 52% in HSE06-D3(BJ); 11, 10, 39 and 46% in rev-vdW-DF2; 43, 42, 41 and 53% in RPBE; 4, 5, 35 and 24% in ωB97M-V.", "Energies are electronic ones, extrapolated to no smearing, with no zero-point, thermal or entropy terms and no spin–orbit coupling. They hold for this slab and coverage, and the slab's size wasn't varied for this case."], "doubts": ["Some of these results are doubtful; see the notes after them."], "reacting_bonds": {"site_and_mechanism": "H goes to a bridging F of the same Zn atom", "bonds_to_form": ["I146–Zn131", "H145–F144"], "bonds_to_break": ["H145–I146"], "bonds_free_to_break_or_stay": ["F144–Zn131"]}, "outcome": "One saddle was found on the path. This path's largest rise is from the path's end to the products apart. Off this path, a larger rise is the leaving molecule's desorption (with any later settling of the surface), after the exchange, from the most strongly bound state that a separate search found.", "values": [{"quantity": "barrier", "definition": "The energy of the saddle less that of the path's start.", "eV": {"r²SCAN+rVV10": 0.07, "HSE06-D3(BJ)": 0.1, "rev-vdW-DF2": 0.1, "RPBE": 0.18, "ωB97M-V": 0.19}, "agreement": "The slab's 4 methods with dispersion span 0.12 eV.", "zero_point_term_to_add_eV": {"r²SCAN+rVV10": -0.03}}, {"quantity": "saddle's energy from the gas", "definition": "The energy of the saddle less that of the reactants apart. It's negative where the saddle lies below the gas's level.", "eV": {"r²SCAN+rVV10": -0.37, "HSE06-D3(BJ)": -0.31, "rev-vdW-DF2": -0.18, "RPBE": 0.51, "ωB97M-V": -0.17}, "agreement": "The slab's 4 methods with dispersion agree on the sign, and span 0.20 eV, or 54% of r²SCAN+rVV10's value. RPBE, without dispersion, has the opposite sign to r²SCAN+rVV10.", "zero_point_term_to_add_eV": {"r²SCAN+rVV10": 0.02}}, {"quantity": "reverse barrier", "definition": "The energy of the saddle less that of the path's end.", "eV": {"r²SCAN+rVV10": 0.69, "HSE06-D3(BJ)": 0.81, "rev-vdW-DF2": 0.69, "RPBE": 0.84, "ωB97M-V": 0.82}, "agreement": "The slab's 4 methods with dispersion span 0.13 eV, or 19% of r²SCAN+rVV10's value.", "zero_point_term_to_add_eV": {"r²SCAN+rVV10": -0.1}}, {"quantity": "largest rise", "definition": "Each method's own largest rise from one state to a later one, between the reactants and the products, among the path's states that it calculated. In r²SCAN+rVV10 it's from the path's end to the products apart.", "eV": {"r²SCAN+rVV10": 0.26, "HSE06-D3(BJ)": 0.11, "rev-vdW-DF2": 0.1, "RPBE": 0.51, "ωB97M-V": 0.2}, "agreement": "The slab's 4 methods with dispersion span 0.16 eV, or 62% of r²SCAN+rVV10's value.", "zero_point_term_to_add_eV": {"r²SCAN+rVV10": -0.05}}, {"quantity": "adsorption energy", "definition": "The energy of the path's start less that of the reactants apart. It's negative where the gas binds, before it reacts. Only places near the reacting sites were searched.", "eV": {"r²SCAN+rVV10": -0.44, "HSE06-D3(BJ)": -0.41, "rev-vdW-DF2": -0.29, "RPBE": 0.34, "ωB97M-V": -0.36}, "agreement": "The slab's 4 methods with dispersion agree on the sign, and span 0.15 eV, or 34% of r²SCAN+rVV10's value. RPBE, without dispersion, has the opposite sign to r²SCAN+rVV10.", "zero_point_term_to_add_eV": {"r²SCAN+rVV10": 0.05}}, {"quantity": "reaction energy", "definition": "The energy of the products apart less that of the reactants apart. It's negative where the step releases energy. The surface after was relaxed from this path's end, and may not be in its lowest form.", "eV": {"r²SCAN+rVV10": -0.8, "HSE06-D3(BJ)": -1.0, "rev-vdW-DF2": -0.78, "RPBE": -0.6, "ωB97M-V": -0.78}, "agreement": "The slab's 4 methods with dispersion agree on the sign, and span 0.22 eV, or 27% of r²SCAN+rVV10's value. RPBE, without dispersion, has the same sign as r²SCAN+rVV10.", "zero_point_term_to_add_eV": {"r²SCAN+rVV10": 0.07}}, {"quantity": "reaction energy before anything leaves", "definition": "The energy of the path's end less that of the reactants apart.", "eV": {"r²SCAN+rVV10": -1.06, "HSE06-D3(BJ)": -1.11, "rev-vdW-DF2": -0.88, "RPBE": -0.33, "ωB97M-V": -0.98}, "agreement": "The slab's 4 methods with dispersion agree on the sign, and span 0.23 eV, or 22% of r²SCAN+rVV10's value. RPBE, without dispersion, has the same sign as r²SCAN+rVV10.", "zero_point_term_to_add_eV": {"r²SCAN+rVV10": 0.12}}, {"quantity": "desorption energy of what leaves", "definition": "The energy of the products apart less that of the path's end. It includes the surface's relaxation afterwards, and no barrier to it was searched for.", "eV": {"r²SCAN+rVV10": 0.26, "HSE06-D3(BJ)": 0.11, "rev-vdW-DF2": 0.09, "RPBE": -0.27, "ωB97M-V": 0.2}, "agreement": "The slab's 4 methods with dispersion agree on the sign, and span 0.17 eV, or 65% of r²SCAN+rVV10's value. RPBE, without dispersion, has the opposite sign to r²SCAN+rVV10.", "zero_point_term_to_add_eV": {"r²SCAN+rVV10": -0.05}}, {"quantity": "reaction energy once the surface has settled", "definition": "The same equation's energy, with the surface after in the lowest form that a separate search found for the ligand on that atom. It was relaxed by DFT, at a cutoff of 570 eV throughout, and no path to it was calculated. This record's doubts don't cover that form. r²SCAN+rVV10 chose that product, and in RPBE the path's own is lower.", "eV": {"r²SCAN+rVV10": -0.89, "rev-vdW-DF2": -0.83, "RPBE": -0.53, "HSE06-D3(BJ)": -1.11, "ωB97M-V": -0.87}, "agreement": "The slab's 4 methods with dispersion agree on the sign, and span 0.28 eV, or 31% of r²SCAN+rVV10's value. RPBE, without dispersion, has the same sign as r²SCAN+rVV10."}, {"quantity": "energy of the deepest bound state that a separate search found", "definition": "From the reactants apart. The potential proposed it, and DFT relaxed it. The way into it wasn't calculated. In it the exchange is done, and the molecule that is to leave is still adsorbed. It has the bonds Zn131–I146 2.58, Zn136–I146 2.56 and F139–H145 0.97 Å.", "eV": {"r²SCAN+rVV10": -1.56, "HSE06-D3(BJ)": -1.6, "rev-vdW-DF2": -1.3, "RPBE": -0.53, "ωB97M-V": -1.46}, "agreement": "The slab's 4 methods with dispersion agree on the sign, and span 0.30 eV, or 19% of r²SCAN+rVV10's value. RPBE, without dispersion, has the same sign as r²SCAN+rVV10."}, {"quantity": "rise from that state", "definition": "The energy of the leaving gas and the surface that this state leaves (which is lower than the surface after the step), less that state's. It is the leaving molecule's desorption (with any later settling of the surface), after the exchange, from the most strongly bound state that a separate search found. It matters only if the molecule reaches that state. The other values count from the path's own states.", "eV": {"r²SCAN+rVV10": 0.67, "HSE06-D3(BJ)": 0.48, "rev-vdW-DF2": 0.46, "RPBE": -0.01, "ωB97M-V": 0.59}, "agreement": "The slab's 4 methods with dispersion span 0.21 eV, or 31% of r²SCAN+rVV10's value."}], "rate_constants": {"about": "log₁₀ of rates in s⁻¹ over one saddle at one site, by harmonic transition-state theory. Each takes its method's energies, and r²SCAN+rVV10's quantum vibrations of the atoms that the zero-point terms cover, with those under 50 cm⁻¹ raised to that. The spread is that of the methods with dispersion. It isn't the whole error, since tunnelling, other paths, anharmonic motion and the other atoms' entropy are left out. None is given where a barrier is too low for the theory, or from a molecule that the method binds by under 3kT. They haven't been checked against measurements, and aren't rates of growth or etching.", "tables": [{"of": "From the gas over the saddle. It's for a free site and an ideal gas at 1 Torr, and holds while adsorbed molecules mostly desorb again. None is given where they would mostly fill the site.", "rates": [{"celsius": 150, "log10_per_second": {"r²SCAN+rVV10": null, "HSE06-D3(BJ)": null, "rev-vdW-DF2": 3.8, "RPBE": -4.5, "ωB97M-V": 3.6}}, {"celsius": 250, "log10_per_second": {"r²SCAN+rVV10": null, "HSE06-D3(BJ)": 4.6, "rev-vdW-DF2": 3.4, "RPBE": -3.3, "ωB97M-V": 3.3}}, {"celsius": 350, "log10_per_second": {"r²SCAN+rVV10": null, "HSE06-D3(BJ)": 4.2, "rev-vdW-DF2": 3.2, "RPBE": -2.4, "ωB97M-V": 3.1}}]}, {"of": "From the path's start over the saddle. The molecule can desorb instead, so this doesn't rank gases by how readily they react. Another stretch of the step rises by more than this barrier, so the whole step can be slower.", "rates": [{"celsius": 150, "log10_per_second": {"r²SCAN+rVV10": 11.7, "HSE06-D3(BJ)": 11.3, "rev-vdW-DF2": 11.3, "RPBE": null, "ωB97M-V": 10.2}, "spread_in_decades": 1.5}, {"celsius": 250, "log10_per_second": {"r²SCAN+rVV10": 11.7, "HSE06-D3(BJ)": 11.4, "rev-vdW-DF2": 11.4, "RPBE": null, "ωB97M-V": 10.6}, "spread_in_decades": 1.1}, {"celsius": 350, "log10_per_second": {"r²SCAN+rVV10": 11.8, "HSE06-D3(BJ)": 11.5, "rev-vdW-DF2": 11.5, "RPBE": null, "ωB97M-V": 10.8}, "spread_in_decades": 1.0}]}, {"of": "Backwards from the path's end over the saddle. The molecule can desorb instead, so this doesn't rank gases by how readily they react.", "rates": [{"celsius": 150, "log10_per_second": {"r²SCAN+rVV10": 4.6, "HSE06-D3(BJ)": null, "rev-vdW-DF2": null, "RPBE": null, "ωB97M-V": 3.1}}, {"celsius": 250, "log10_per_second": {"r²SCAN+rVV10": 5.9, "HSE06-D3(BJ)": null, "rev-vdW-DF2": null, "RPBE": null, "ωB97M-V": 4.6}}, {"celsius": 350, "log10_per_second": {"r²SCAN+rVV10": 6.8, "HSE06-D3(BJ)": null, "rev-vdW-DF2": null, "RPBE": null, "ωB97M-V": null}}]}]}, "notes": ["Where two minima follow each other on the path, the saddle between them wasn't located. They can differ in conformation or in bonding.", "H145–I146 parted between intermediate 1 and the path's end, along a rough scan that rose by 0.01 eV at most and stayed below the highest saddle."], "states": {"about": "All of these are r²SCAN+rVV10's, unless a key names another method. An atom's number is its place in the cell, and a bonded neighbour is any atom within about 1.3 times the sum of the covalent radii, which at a saddle can be a mere contact. Energies count from the surface before the step, with any arriving gas far away. An imaginary wavenumber is from DFT's curvature along a direction that the optimiser's model gave, so its size is a lower limit. Stiff vibrations are the harmonic ones above 1300 cm⁻¹, of the atoms around the reacting bonds alone. A slab's gap and edges are those of the whole thin slab at its k-points, surface states and underside included, so they aren't the material's own. Where a molecule has no bound empty level, its LUMO is a state of its box. The dipole is the whole cell's, and is positive where its positive end is on top.", "in_order": [{"state": "the surface before the step", "is": "a minimum", "lengths_Å": {"F144–Zn131": 1.94}, "bonded_neighbours_Å": {"Zn131": "F139 1.92, F144 1.94, F122 2.08, F107 2.23, O117 2.01", "F144": "Zn131 1.94, Zn133 1.94"}, "bader_charges_e": {"Zn131": 1.46, "F144": -0.74}, "gap_eV": {"r²SCAN+rVV10": 1.79, "HSE06-D3(BJ)": 3.08}, "band_edges_from_the_vacuum_eV": {"r²SCAN+rVV10": {"highest_filled": -7.93, "lowest_empty": -6.14}, "HSE06-D3(BJ)": {"highest_filled": -8.88, "lowest_empty": -5.81}}, "dipole_e_Å": -0.04}, {"state": "the arriving gas", "is": "a molecule of HI", "lengths_Å": {"H145–I146": 1.61}, "stiff_vibrations_per_cm": [2320], "bonded_neighbours_Å": {"H145": "I146 1.61", "I146": "H145 1.61"}, "bader_charges_e": {"H145": -0.06, "I146": 0.06}, "homo_lumo_gap_eV": {"r²SCAN+rVV10": 5.61, "HSE06-D3(BJ)": 6.19}}, {"state": "the path's start", "is": "a minimum", "energy_eV": -0.44, "lengths_Å": {"I146–Zn131": 4.17, "H145–F144": 1.8, "H145–I146": 1.64, "F144–Zn131": 1.97}, "stiff_vibrations_per_cm": [2070], "bonded_neighbours_Å": {"Zn131": "F139 1.92, F144 1.97, F122 2.06, F107 2.18, O117 2.00", "F144": "Zn131 1.97, Zn133 1.99", "H145": "I146 1.64", "I146": "H145 1.64"}, "bader_charges_e": {"Zn131": 1.46, "F144": -0.75, "H145": 0.05, "I146": 0.03, "sum over the atoms from the gas": 0.08}, "gap_eV": {"r²SCAN+rVV10": 1.65, "HSE06-D3(BJ)": 2.48}, "dipole_e_Å": 0.1}, {"state": "the saddle", "is": "a saddle", "energy_eV": -0.37, "lengths_Å": {"I146–Zn131": 4.0, "H145–F144": 1.24, "H145–I146": 1.82, "F144–Zn131": 2.07}, "angles_deg": {"H145–I146–Zn131": 32, "F144–Zn131–I146": 49, "I146–H145–F144": 176, "Zn131–F144–H145": 103}, "imaginary_wavenumber_per_cm": 160, "bonded_neighbours_Å": {"Zn131": "F139 1.90, F122 2.02, F144 2.07, F107 2.13, O117 1.97", "F144": "H145 1.24, Zn131 2.07, Zn133 2.13", "H145": "F144 1.24, I146 1.82", "I146": "H145 1.82, Zn132 2.94"}, "bader_charges_e": {"Zn131": 1.46, "F144": -0.73, "H145": 0.39, "I146": -0.3}, "gap_eV": {"r²SCAN+rVV10": 1.35, "HSE06-D3(BJ)": 2.12}, "dipole_e_Å": 0.02, "other_bonds_since_the_reactants": "Zn132–I146 formed"}, {"state": "intermediate 1", "is": "a minimum", "energy_eV": -0.42, "lengths_Å": {"I146–Zn131": 3.96, "H145–F144": 1.03, "H145–I146": 2.07, "F144–Zn131": 2.17}, "other_bonds_since_the_reactants": "F106–Zn133 and Zn132–I146 formed, and Zn133–F144 parted"}, {"state": "the path's end", "is": "a minimum", "energy_eV": -1.06, "lengths_Å": {"I146–Zn131": 2.71, "H145–F144": 0.94, "H145–I146": 2.47, "F144–Zn131": 2.53}, "stiff_vibrations_per_cm": [3599], "bonded_neighbours_Å": {"Zn131": "F139 1.93, F122 2.11, F107 2.22, O117 2.01, I146 2.71", "F144": "H145 0.94", "H145": "F144 0.94", "I146": "Zn133 2.62, Zn131 2.71"}, "bader_charges_e": {"Zn131": 1.34, "F144": -0.76, "H145": 0.71, "I146": -0.42}, "gap_eV": {"r²SCAN+rVV10": 1.8, "HSE06-D3(BJ)": 2.87}, "dipole_e_Å": 0.23, "other_bonds_since_the_reactants": "Zn133–I146 formed, and Zn133–F144 parted"}, {"state": "the surface after the step", "is": "a minimum", "lengths_Å": {"I146–Zn131": 2.61}, "bonded_neighbours_Å": {"Zn131": "F139 1.95, F122 2.09, F107 2.17, O117 2.02, I146 2.61", "I146": "Zn133 2.58, Zn131 2.61"}, "bader_charges_e": {"Zn131": 1.3, "I146": -0.37}, "gap_eV": {"r²SCAN+rVV10": 1.72, "HSE06-D3(BJ)": 2.52}, "band_edges_from_the_vacuum_eV": {"r²SCAN+rVV10": {"highest_filled": -7.67, "lowest_empty": -5.95}, "HSE06-D3(BJ)": {"highest_filled": -8.15, "lowest_empty": -5.63}}, "dipole_e_Å": 0.09, "other_bonds_since_the_reactants": "Zn133–I146 formed"}, {"state": "the leaving gas", "is": "a molecule of HF", "lengths_Å": {"H145–F144": 0.92}, "stiff_vibrations_per_cm": [4093], "bonded_neighbours_Å": {"F144": "H145 0.92", "H145": "F144 0.92"}, "bader_charges_e": {"F144": -0.72, "H145": 0.72}, "homo_lumo_gap_eV": {"r²SCAN+rVV10": 9.74, "HSE06-D3(BJ)": 10.74}}]}, "structures": {"about": "Positions in Å of the reacting groups and the atoms that hold them, with the vacuum along +z. The minima and saddles are r²SCAN+rVV10's. The slab is periodic in its plane, so two bonded atoms may be printed a cell apart.", "the path's start": "F107 -1.08 4.78 15.81; O117 0.58 7.16 16.24; F122 1.79 4.53 16.79; Zn131 0.14 5.60 17.41; Zn132 4.64 2.82 17.53; Zn133 1.90 8.00 17.58; F139 -0.89 4.23 18.26; F144 0.91 6.78 18.80; H145 2.10 5.70 19.60; I146 3.44 4.80 19.83", "the saddle": "F107 -1.08 4.78 15.78; O117 0.58 7.17 16.27; F122 1.75 4.55 16.66; Zn131 0.14 5.57 17.33; Zn132 4.60 2.90 17.66; Zn133 1.93 8.09 17.46; F139 -0.90 4.26 18.24; F144 1.14 6.63 18.80; H145 2.00 5.82 19.19; I146 3.25 4.59 19.64", "the path's end": "F107 -1.08 4.84 15.85; O117 0.63 7.13 16.38; F122 1.86 4.47 16.84; Zn131 0.18 5.55 17.54; Zn132 4.61 2.83 17.47; Zn133 2.03 7.94 17.68; F139 -0.94 4.16 18.27; F144 -1.52 7.02 18.69; H145 -0.91 7.09 19.41; I146 1.44 6.45 19.76", "the deeper bound state": "O117 0.63 7.16 16.27; F122 1.84 4.50 16.91; Zn131 0.26 5.69 17.54; Zn133 2.01 8.00 17.61; Zn136 -1.49 2.36 17.62; F139 -0.09 -0.75 18.65; F144 1.17 6.80 18.86; H145 -0.87 -0.20 18.80; I146 -1.38 4.44 19.10"}, "notes_on_the_results": {"doubts": ["This path leaves the surface 0.09 eV above its lowest form, so its reaction energy, and any rise to its products, overstate what the exchange has to cost."]}, "run_times": ["search for a molecule's low forms with the learned potential OrbMol-v2, 2 runs (2 atoms): 9 to 16 s each on 8 vCPUs (AMD EPYC).", "search for the step's paths with the learned potential PET-MAD and D3(BJ) (146 atoms): 2,554 s on 16 vCPUs (AMD EPYC).", "r²SCAN+rVV10 relaxation, with the learned potential PET-MAD choosing the steps, 10 runs (144 to 146 atoms): 44 to 197 s each on 16 vCPUs (AMD EPYC, Intel Xeon).", "r²SCAN+rVV10 single point, with a search for lower electronic states, 14 runs (144 to 146 atoms): 66 to 275 s each on 16 vCPUs (AMD EPYC, Intel Xeon).", "r²SCAN+rVV10 relaxation of a molecule in the DFT code, with the learned potential PET-MAD choosing the steps, 3 runs (2 atoms): 15 to 35 s each on 8 vCPUs (AMD EPYC, Intel Xeon).", "r²SCAN+rVV10 single point of a molecule in the DFT code, with a search for lower electronic states, 5 runs (2 atoms): 14 to 56 s each on 8 vCPUs (AMD EPYC, Intel Xeon).", "r²SCAN+rVV10 search for saddles and their ends in the DFT code, with the learned potential PET-MAD choosing the steps (146 atoms): 1,271 s on 16 vCPUs (AMD EPYC).", "rev-vdW-DF2 single point of a molecule in the DFT code, with a search for lower electronic states, 4 runs (2 atoms): 14 to 21 s each on 8 vCPUs (AMD EPYC).", "RPBE single point of a molecule in the DFT code, with a search for lower electronic states, 4 runs (2 atoms): 8 to 11 s each on 8 vCPUs (AMD EPYC).", "HSE06-D3(BJ) single point of a molecule in the DFT code, with a search for lower electronic states, 4 runs (2 atoms): 13 to 23 s each on 8 vCPUs (AMD EPYC, Intel Xeon).", "ωB97M-V single point of a molecule in the DFT code, with a search for lower electronic states, 4 runs (2 atoms): 36 to 90 s each on 8 vCPUs (AMD EPYC).", "rev-vdW-DF2 single point, with a search for lower electronic states, 5 runs (144 to 146 atoms): 48 to 130 s each on 16 vCPUs (AMD EPYC, Intel Xeon).", "RPBE single point, with a search for lower electronic states, 5 runs (144 to 146 atoms): 33 to 105 s each on 16 vCPUs (AMD EPYC, Intel Xeon).", "HSE06-D3(BJ) single point, with a search for lower electronic states, 3 runs (144 to 146 atoms): 16 to 24 s each on one H100.", "ωB97M-V single point, with a search for lower electronic states, 4 runs (144 to 146 atoms): 29 to 39 s each on one H100.", "rev-vdW-DF2 single points on 4 structures in the DFT code, with a search for lower electronic states (146 atoms): 288 s on 16 vCPUs (AMD EPYC).", "RPBE single points on 4 structures in the DFT code, with a search for lower electronic states (146 atoms): 159 s on 16 vCPUs (AMD EPYC).", "HSE06-D3(BJ) single points on 4 structures in the DFT code, with a search for lower electronic states (146 atoms): 2,757 s on 16 vCPUs (Intel Xeon).", "ωB97M-V single points on 4 structures in the DFT code, with a search for lower electronic states (146 atoms): 10,928 s on 16 vCPUs (Intel Xeon).", "r²SCAN+rVV10 force constants by finite differences in the DFT code, 5 runs (144 to 146 atoms): 413 to 1,045 s each on 16 vCPUs (AMD EPYC, Intel Xeon).", "r²SCAN+rVV10 force constants by finite differences in the DFT code, 2 runs (2 atoms): 35 to 41 s each on 8 vCPUs (AMD EPYC).", "search for bound states with the learned potential PET-MAD and D3(BJ) (146 atoms): 351 s on 16 vCPUs (AMD EPYC).", "HSE06-D3(BJ) single point, with a search for lower electronic states, 2 runs (144 atoms): 15 to 17 s each on one H200.", "ωB97M-V single point, with a search for lower electronic states (144 atoms): 29 s on one H200.", "search for low forms with the learned potential PET-MAD and D3(BJ) (144 atoms): 805 s on 16 vCPUs (Intel Xeon).", "r²SCAN+rVV10 relaxation of a molecule in the DFT code, with the learned potential OrbMol-v2 choosing the steps, 2 runs (2 atoms): 12 s each on 16 vCPUs (AMD EPYC)."]}